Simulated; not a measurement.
{"property": "core-level binding energies and their shifts (XPS)", "surface": "β-Si₃N₄(0001) with 6.0 NH₂ and 6.0 NH per nm²", "species": "Ti(NMe2)4 (tetrakis(dimethylamido)titanium), adsorbed whole. No atom of it is within bonding distance of the surface. It accepts 3 hydrogen bonds.", "structure_from": "r²SCAN+rVV10 in our DFT code relaxed it, after a search with a learned potential. It's the lowest structure found in which the adsorbate stays whole, and its reactions, which may lead lower, weren't searched for. In that functional it lies at -0.88 eV from the clean slab and the free adsorbate.", "series": ["Core levels after adsorption of compounds of Ti on β-Si₃N₄(0001) with 6.0 NH₂ and 6.0 NH per nm², changing the ligands", "Core levels after adsorption of the compounds M(NMe2)4 on β-Si₃N₄(0001) with 6.0 NH₂ and 6.0 NH per nm², changing the central atom M", "Core levels after adsorption of Ti(NMe2)4 on NHx-ended nitrides, changing the nitride", "Core levels after adsorption of Ti(NMe2)4 on the metals, nitrides and oxides that meet in selective deposition, changing the surface", "Core levels after adsorption of Ti(NMe2)4 on β-Si₃N₄(0001), changing how the surface is ended"], "slab": "The slab was cut from the bulk crystal, with five atomic planes. Its lowest layers are held at the bulk's places, and their cut bonds are capped with H. Its top was annealed with the learned potential PET-MAD-S 1.6, and r²SCAN+rVV10 then chose among several forms. Here its cell has 45 Si, 73 N, 69 H, Ti and 8 C in all, on 1.50 nm², which makes 0.67 of the added species per nm². The crystal's own narrow channels run straight through the slab, to its held back.", "definition": "A binding energy is the energy that takes one electron out of that atom's core shell, with the other electrons relaxed and the nuclei held, as in the main line of an X-ray photoelectron spectrum (XPS). It counts from the clean face's vacuum level, with the substrate's own lines held where they are on the clean face, as spectra are aligned in practice. A measured spectrum counts from the sample's Fermi level, and so lies several eV lower, so it's the distances between the lines here, the substrate's included, that compare with one. A shift is this line less the other, so that a positive one is a higher binding energy. Its initial-state part is the change in the depth of the shell's Kohn–Sham level without a hole, and its final-state part is the rest, which is negative where the hole is better screened. Satellites, multiplets and vibrations are left out.", "method": "Plane-wave PAW DFT in VASP 6.6.1, in r²SCAN, HSE06 and PBEsol, all on that one structure, with a cutoff of 450 eV, real-space projectors, Gaussian smearing of 0.05 eV, the Γ point, and the Coulomb kernel cut off across the vacuum. The PAW files are Si_GW, N_GW, H, Ti_sv and C. Each energy is the difference of two self-consistent total energies, with and without the hole (ΔSCF). The hole is spherical and has no spin, and the rest of the core is frozen. The runs have no spin. The electron leaves the slab. Our own classical correction turns the thin slab, with a hole in every cell, into a thick solid with one hole. It treats the hole as a charge in a layered dielectric (after Komsa and Pasquarello, Phys. Rev. Lett. 110, 095505, 2013), whose permittivity is the slab's own answer to a field in r²SCAN. With a hole the bands' fillings are held, with few or no empty bands, so VASP's warnings of too few bands and of their order are expected. The energy is minimised until a step gains under 3 meV, or for at most 16 steps (twice, if those still gain over 30), in PBEsol from the ground state's orbitals, and then in each other functional from the last one's. That aims at the state which grows out of the ground state, though where the hole pulls an empty level down, electrons can drift into it. Charges are Bader's, from critic2, and count the hole's own. They're only a rough guide to a shift, since a hole makes its atom's basin swell, and the border between two atoms of one element moves easily. So a species' gain of Bader electrons overstates what the hole draws from the slab, most of all where its atom is bonded to the surface. A bond here is a distance within about 0.4 Å of the sum of two covalent radii.", "scale": "The calculation gives only differences, so each functional is made to match one measured line of each element, which no shift depends on: Ti 2p3/2 at 453.8 eV from the Fermi level in titanium (as given by the X-Ray Data Booklet), with HSE06 made to match r²SCAN on TiCl4 gas instead; N 1s at 405.52 eV in NH3 gas (as given by Jana and Herbert, 2023); C 1s at 290.84 eV in CH4 gas (as given by Wang and Chong, 2025); Si 2p3/2 at 107.1 eV in SiH4 gas (our estimate from the 107.3 eV that Ozaki et al., 2016 give for Si 2p, which we take for the doublet's centre). ", "known_errors": "Our lab check was on OH, water and small molecules on oxides, half of them on TiO₂. r²SCAN missed 14 measured shifts between two lines of one element in one sample by 0.30 eV on average, or 11% of their mean size (HSE06 by 0.31 eV and PBEsol by 0.29 eV), and by 1.1 at most, and had the right sign in 14 of the 14 of 0.2 eV or more. It missed 4 distances between lines of unlike elements by 0.34 eV on average, or 0.16% (HSE06 by 0.26 eV and PBEsol by 0.53 eV), and by 0.5 at most. That met our own marks. It had no case like this one, with such a species on this sort of substrate, so these values' errors may be larger. A transition metal's own line in a compound is less sure: r²SCAN missed 6 measured shifts of Ti, Cr, Fe and Co between gases by 0.45 eV on average, or 18% (HSE06 by 0.30 eV). The scale of Ti is set in a metallic crystal, and carries over to other materials less well. On such scales r²SCAN's binding energies of gases were off from measurements by -0.1 to +0.1 eV for Sn, -1.2 to -0.3 eV for Ti, -1.1 to -0.3 eV for Cr, +0.3 to +0.4 eV for Fe and +0.2 to +0.9 eV for Co (at most 0.3%), and no other element was tested. A distance between such a line and another element's has that error too, and shifts between like compounds should be surer. On the molecules by which we chose the PAW files, r²SCAN's shifts differed on average from those of all-electron PySCF, whose whole core relaxes, by 0.09 eV for Ti (3%; 3 molecules; 0.10 eV in the final-state part alone), 0.04 eV for N (1%; 8 molecules; 0.02 eV in the final-state part alone), 0.05 eV for C (1%; 10 molecules; 0.03 eV in the final-state part alone) and 0.18 eV for Si (7%; 6 molecules; 0.11 eV in the final-state part alone). In tests on a few insulators and semiconductors, a line moved by 0.03 eV on average and 0.16 at most with the holes twice as far apart, at the same coverage (21 holes, in PBEsol); by 0.03 eV on average and 0.10 at most with a thicker slab (9 holes, in PBEsol); by 0.01 eV on average and 0.08 at most with a finer k-mesh (15 holes, in PBEsol); by 0.03 eV on average and 0.13 at most with a cutoff of 600 eV and exact projectors (9 holes, in r²SCAN). Between our thin slabs of one compound, the distance of the substrate's own lines from each other varies by up to about 0.4 eV (0.7 in SrTiO₃). No shift of a surface species from a free molecule was checked against measurements, and such a one also has the error of the face's vacuum level. The lines are for this coverage, and include the field of the species in the other cells. In three PBEsol tests outside metals, a quarter of the coverage moved a line by 0.14 to 0.37 eV, or 14 to 27% of the species' change to the vacuum level. A line also depends on its structure: bonds 0.02 Å shorter moved one molecule's Hf 4f by 0.22 eV.", "substrate": {"about": "Its own lines are of a hole on one atom near the clean slab's middle, which is only 4 Å under its outermost atoms, moved by their initial-state shifts to the mean of that element's atoms there.", "binding_energy_eV": {"Si 2p3/2": {"r²SCAN": 104.67, "HSE06": 104.68, "PBEsol": 104.55}, "N 1s": {"r²SCAN": 400.42, "HSE06": 400.44, "PBEsol": 400.55}}, "standard_deviation_of_those_atoms'_levels_in_r²SCAN_eV": {"Si": 0.05, "N": 0.1}, "electronic_permittivity_in_the_slab's_middle_in_r²SCAN": 4.1, "change_of_the_vacuum_level_from_the_clean_face's_in_r²SCAN_eV": -0.08}, "lines": [{"line": "Ti 2p3/2", "atom": "Ti1", "which_is": "Ti in Ti(NMe2)4 (which has no bond to the surface), bonded to 4 N", "atoms_like_it_with_itself": 1, "bond_lengths_ang": {"N": [1.91, 1.91, 1.92, 1.93]}, "height_over_the_clean_face's_outermost_heavy_atom_ang": 3.6, "binding_energy_eV": {"r²SCAN": 459.99, "HSE06": 460.0, "PBEsol": 459.69}, "shifts": [{"from": "free Ti(NMe2)4's Ti bonded to 4 N", "eV": {"r²SCAN": -0.58, "HSE06": -0.57, "PBEsol": -0.61}, "initial-state_part_in_r²SCAN_eV": 0.19, "final-state_part_in_r²SCAN_eV": -0.77}], "in_r²SCAN": {"bader_charge_without_and_with_the_hole_e": [2.02, 1.74], "species'_gain_of_bader_electrons_with_the_hole": 0.07, "correction_for_the_hole's_images_already_included_eV": 2.66}}, {"line": "N 1s", "atom": "N2", "which_is": "N in Ti(NMe2)4 (which has no bond to the surface), bonded to 2 C and Ti", "atoms_like_it_with_itself": 4, "bond_lengths_ang": {"C": [1.45, 1.45], "Ti": [1.92]}, "hydrogen_bonds": ["accepted from N, 2.32 Å from the H"], "height_over_the_clean_face's_outermost_heavy_atom_ang": 3.0, "binding_energy_eV": {"r²SCAN": 402.18, "HSE06": 402.25, "PBEsol": 402.32}, "shifts": [{"from": "the substrate's own line", "eV": {"r²SCAN": 1.76, "HSE06": 1.81, "PBEsol": 1.77}, "initial-state_part_in_r²SCAN_eV": 1.6, "final-state_part_in_r²SCAN_eV": 0.16}, {"from": "free Ti(NMe2)4's N bonded to 2 C and Ti", "eV": {"r²SCAN": -0.65, "HSE06": -0.65, "PBEsol": -0.68}, "initial-state_part_in_r²SCAN_eV": 0.17, "final-state_part_in_r²SCAN_eV": -0.82}], "in_r²SCAN": {"bader_charge_without_and_with_the_hole_e": [-1.26, -1.19], "species'_gain_of_bader_electrons_with_the_hole": 0.06, "range_of_the_like_atoms'_initial-state_shifts_from_this_one_eV": [-0.24, 0.2], "correction_for_the_hole's_images_already_included_eV": 2.63}}, {"line": "C 1s", "atom": "C3", "which_is": "C in Ti(NMe2)4 (which has no bond to the surface), bonded to 3 H and N", "atoms_like_it_with_itself": 8, "bond_lengths_ang": {"H": [1.09, 1.1, 1.1], "N": [1.45]}, "height_over_the_clean_face's_outermost_heavy_atom_ang": 2.5, "binding_energy_eV": {"r²SCAN": 289.91, "HSE06": 289.94, "PBEsol": 289.84}, "shifts": [{"from": "free Ti(NMe2)4's C bonded to 3 H and N (the mean of 8 such atoms, at 290.83 eV in r²SCAN, which lie from 290.77 to 290.88)", "eV": {"r²SCAN": -0.92, "HSE06": -0.91, "PBEsol": -0.96}, "initial-state_part_in_r²SCAN_eV": 0.0, "final-state_part_in_r²SCAN_eV": -0.92}], "in_r²SCAN": {"bader_charge_without_and_with_the_hole_e": [0.39, -0.75], "species'_gain_of_bader_electrons_with_the_hole": 0.06, "range_of_the_like_atoms'_initial-state_shifts_from_this_one_eV": [-0.11, 0.34], "correction_for_the_hole's_images_already_included_eV": 2.56}}], "agreement_of_the_functionals": {"shifts_whose_sign_they_agree_on": 4, "shifts_whose_sign_they_disagree_on": 0, "their_mean_span": "0.04 eV, or 4% of the shifts' mean size"}, "clean_face's_top_atoms'_binding_energies_in_r²SCAN_eV": ["N bonded to 2 H and Si, 0.0 Å deep: 402.16", "N bonded to H and 2 Si, 1.5 Å deep: 400.95", "N bonded to 3 Si, 1.2 Å deep: 400.59", "N bonded to 3 Si, 2.9 Å deep: 400.64"], "structure": {"about": "In Å, with z along the outward normal. The atoms with lines are numbered, and the rest of the species and the slab's nearest atoms follow.", "cell_ang": [[13.158, 0.0, 0.0], [-6.579, 11.395, 0.0], [0.0, 0.0, 26.0]], "atoms": ["Ti1 0.00 0.00 0.00", "N2 -1.83 0.08 -0.59", "C3 2.14 -1.90 -1.10", "C -2.65 -0.95 -1.19", "C -2.64 1.14 -0.03", "H -3.30 -1.44 -0.43", "H -3.31 -0.53 -1.96", "H -2.04 -1.71 -1.66", "H -3.22 1.65 -0.81", "H -2.01 1.90 0.46", "H -3.35 0.76 0.72", "N 0.83 -1.63 -0.54", "C 0.16 -2.84 -0.10", "H 2.07 -2.60 -1.94", "H 2.58 -0.97 -1.48", "H 2.82 -2.33 -0.35", "H -0.81 -2.61 0.36", "H 0.76 -3.40 0.63", "H -0.04 -3.51 -0.95", "C 0.42 2.78 -1.20", "N 0.92 1.55 -0.64", "C 2.27 1.69 -0.13", "H -0.57 2.64 -1.63", "H 1.08 3.15 -2.00", "H 0.37 3.58 -0.44", "H 2.60 0.77 0.36", "H 2.98 1.91 -0.94", "H 2.34 2.50 0.60", "C 0.19 -0.88 2.89", "N 0.08 0.18 1.92", "C -0.02 1.47 2.56", "H 0.28 -1.85 2.41", "H 1.07 -0.75 3.54", "H -0.69 -0.92 3.56", "H -0.05 2.27 1.82", "H -0.93 1.55 3.18", "H 0.84 1.66 3.22", "H -0.05 -1.87 -2.73", "H -1.64 0.98 -2.72", "H 1.63 0.92 -2.72", "H -0.44 4.23 -3.47", "H -3.47 -2.46 -3.47", "H 0.73 2.68 -4.39", "H 3.84 -1.74 -3.47", "H -2.70 -0.68 -4.39", "H -0.42 -3.36 -3.43", "H 1.93 -1.97 -4.39", "H 3.11 1.33 -3.43", "H -2.74 2.04 -3.44", "N -0.10 -2.41 -3.59", "N -2.07 1.30 -3.58", "N 2.13 1.13 -3.58", "N -0.12 5.18 -3.58", "N -4.45 -2.66 -3.58", "N 4.51 -2.49 -3.58", "H -0.22 5.70 -2.72", "H -4.86 -3.00 -2.72", "H 5.01 -2.67 -2.72", "N -0.04 2.73 -5.06", "N -2.37 -1.37 -5.06", "N 2.35 -1.34 -5.06"]}, "run_times": ["the ground state of a slab in VASP, in PBEsol and then r²SCAN and then HSE06, with its answer to a field (196 atoms): 1,684 s on 16 vCPUs (AMD EPYC).", "a core hole of a slab in VASP, in PBEsol and then r²SCAN and then HSE06, 3 runs (196 atoms): 1,461 to 2,610 s each on 16 vCPUs (AMD EPYC)."]}